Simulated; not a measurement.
{"formula": "Ir2ZrGe", "space_group": "Cmcm", "property": "relaxed structure and formation energy", "method": {"name": "r²SCAN", "program": "our DFT code", "known_error": "On alloys and other crystals with few anions or none in our tests, it missed measured formation enthalpies by 0.05 eV per atom and volumes by 1.5% on average. Its competing phases and elements may have used any of our builds. Put on one zero, their energies agreed within 0.13 meV per atom in nine of ten, but about one magnetic run in fifty ended in another state."}, "notes": ["A learned potential took the relaxation's first steps, and DFT finished it. No distortion of lower symmetry was looked for, except any that an order of spins or orbitals brings, so the crystal may be unstable against one.", "The values with spin–orbit coupling rest on a further run, with no atom moved. All the others leave it out. In our tests on six compounds, our DFT code and VASP differed by 0.01 eV per atom on average in the coupling's effect on the formation energy.", "The hull is built from a list of measured and predicted phases of these elements, in the same method. Most of those were relaxed by a learned potential and then loosely by DFT, which in a few left the potential's cell as it was.", "In our tests the cohesive energies of 22 transition metals missed by 0.4 eV per atom on average, and a compound carries its elements' errors in proportion.", "The states at the Fermi level are averaged over about 0.1 eV.", "The formation energy is relative to fcc Ir, ω-Zr (lower in r²SCAN than its usual form) and diamond Ge.", "Our list of phases has no other structure of this formula, so none was compared."], "values": {"formation_energy_eV_per_atom": -0.746, "energy_above_hull_meV_per_atom": 97, "cohesive_energy_eV_per_atom": 6.7, "band_gap_eV": 0.0, "states_at_fermi_level_per_eV_per_atom": 0.62, "unenhanced_sommerfeld_coefficient_mJ_per_K2_per_mol_of_atoms": 1.46, "density_g_per_cm3": 14.03, "volume_Å3_per_atom": 16.22, "magnetic_order": "none", "formation_energy_with_spin_orbit_eV_per_atom": -0.731, "band_gap_with_spin_orbit_eV": 0.0, "states_at_fermi_level_with_spin_orbit_per_eV_per_atom": 0.66, "dimensions_of_bonding": 3, "is_polar": false, "nearest_neighbours_Å": {"Ir–Ge": 2.5, "Zr–Ge": 2.82}, "neighbours": {"Ir": "3 Ge (1 at 2.50 and 2 at 2.54 Å), 4 Ir (1 at 2.73, 1 at 2.84 and 2 at 3.07 Å) and 4 Zr (2 at 2.92 and 2 at 2.94 Å)", "Zr": "3 Ge (1 at 2.82 and 2 at 2.85 Å), 8 Ir (4 at 2.92 and 4 at 2.94 Å) and 4 Zr (2 at 3.66 and 2 at 3.68 Å) [2 more Ir at 3.49 Å]", "Ge": "6 Ir (2 at 2.50 and 4 at 2.54 Å) and 3 Zr (1 at 2.82 and 2 at 2.85 Å)"}, "shortest_distances_of_other_pairs_Å": {"Ge–Ge": 3.68}, "lowest_mixture_of_other_formulas": [{"formula": "Zr4Ir7Ge6", "space_group": "Im-3m", "share_of_atoms": 0.607, "formation_energy_eV_per_atom": -0.84, "structure_is_by_analogy": true}, {"formula": "ZrIr3", "space_group": "Pm-3m", "share_of_atoms": 0.286, "formation_energy_eV_per_atom": -0.802, "structure_is_from": "the Materials Project"}, {"formula": "ZrIrGe", "space_group": "Pnma", "share_of_atoms": 0.107, "formation_energy_eV_per_atom": -0.968, "structure_is_from": "the Materials Project"}], "energy_above_that_mixture_meV_per_atom": 97}, "structure": {"cell": {"a": 3.682, "b": 9.993, "c": 7.052}, "sites": [["Ir", "8f", 0, 0.1321, 0.0484], ["Zr", "4c", 0, 0.4514, 0.25], ["Ge", "4c", 0, 0.7334, 0.25]], "relaxed_in": "r²SCAN", "before_relaxation": {"source": "a calculated one from the Alexandria database", "space_group": "Cmcm", "cell": {"a": 3.733, "b": 10.008, "c": 7.104}, "sites": [["Ir", "8f", 0, 0.1319, 0.0481], ["Zr", "4c", 0, 0.4498, 0.25], ["Ge", "4c", 0, 0.7322, 0.25]]}}, "notes_on_the_results": {"notes": ["No lower state came from starting with parallel or opposed spins."]}, "run_times": {"relaxation_and_ground_state": ["The learned potential PET-MAD, first guess at the structure, which DFT may not use (8 atoms): 11 s on 4 vCPUs (AMD EPYC).", "Our DFT code, r²SCAN single point, 9 runs (8 atoms): from 14 s to 62 s (both of those: 240 k-points, spin-polarised, light settings) on 4 vCPUs (Intel Xeon), summing to 4.5 min.", "Our DFT code, r²SCAN single point, 2 runs (16 atoms, 120 k-points, spin-polarised, light settings): 9 to 28 s each on 16 vCPUs.", "Our DFT code, r²SCAN relaxation (8 atoms, 288 k-points, 8 steps): 11 s on 16 vCPUs (AMD EPYC).", "Our DFT code, r²SCAN single point with band energies (8 atoms, 384 k-points, bands at 295 k-points): 9 s on 16 vCPUs (AMD EPYC).", "Our DFT code, r²SCAN single point with density of states (8 atoms, 144 k-points, 1,152-point k-mesh for the density of states): 16 s on 4 vCPUs (Intel Xeon).", "Our DFT code, r²SCAN+SOC single point with density of states (8 atoms, 144 k-points, 1,152-point k-mesh for the density of states): 13 s on 16 vCPUs (AMD EPYC).", "Together these used 39 vCPU-minutes."]}}